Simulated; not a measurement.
{"formula": "CsSrNbO4", "space_group": "P2_1/m", "property": "refractive index and optical absorption", "method": {"name": "r²SCAN by independent particles, moved to HSE06's gap, without excitons, local fields, phonons or spin–orbit coupling", "program": "dft", "known_error": "In our tests on 54 crystals with direct gaps over 1.2 eV, it missed the refractive index measured below the gap by 3% on average, while Abbe numbers were about a quarter too high, and absorption near the edge was often only half the measured."}, "notes": ["The onsets share the error of HSE06's gap. In our tests on 35 oxides of early transition metals to which it gave over 4 eV, HSE06's gap was always wider than the measured one, mostly an edge of absorption, by 1.0 eV on average.", "The remaining notes are on the crystal's structure and ground state.", "In a wide-gap oxide of Ti, V, Nb, Ta, Mo or W, the gap in r²SCAN is typically 0 to 15% below the measured edge of absorption, by our tests."], "values": {"refractive_index_at_long_wavelengths": 1.72, "electronic_permittivity": 2.96, "refractive_index_at_589_nm": 1.75, "refractive_index_at_589_nm_by_polarisation": {"along b": 1.71, "nearly perpendicular to the ab plane": 1.73, "at 3° from a": 1.79}, "birefringence_at_long_wavelengths": 0.074, "birefringence_at_589_nm": 0.079, "abbe_number": 41, "onset_of_direct_absorption_at_1_per_μm_eV": 6.04, "onset_above_band_gap_eV": 0.37, "onset_of_direct_absorption_at_10_per_μm_eV": 6.58, "direct_absorption_at_589_nm_per_μm": 0, "efficiency_of_an_ideal_solar_cell_0.5_μm_thick_by_direct_absorption_percent": 0.0}, "structure": {"cell": {"a": 6.423, "b": 6.365, "c": 7.981, "beta": 106.44}, "sites": [["Cs", "2e", 0.2093, 0.25, 0.4329], ["Sr", "2e", 0.3021, 0.25, 0.9493], ["Nb", "2e", 0.7684, 0.25, 0.8467], ["O", "2e", 0.9413, 0.25, 0.6964], ["O", "2e", 0.9654, 0.25, 0.0628], ["O", "4f", 0.4229, 0.525, 0.1727]], "relaxed_in": "r²SCAN", "starting_structure": "a calculated one from the Alexandria database"}, "ground_state": {"method": "r²SCAN", "program": "dft", "energy_above_hull_meV_per_atom": 76, "magnetic_order": "none"}, "notes_on_the_results": {"notes": ["Every transition is moved up by 0.89 eV, which makes the least direct gap 5.69 eV, as in HSE06. The band gap in HSE06 is 5.67 eV, and without phonons nothing is absorbed between the two.", "The transition across r²SCAN's least direct gap, at Γ, is weak: its Kane energy 2|p|²/m is 0.51 eV, as a mean over polarisations. The first transition at that point whose mean Kane energy is 1 eV or more lies 1.08 eV higher.", "Direct absorption that is under 1 per μm, but can still matter in a thick piece, begins at the least direct gap of 5.69 eV.", "Some polarisation reaches 1 per μm at 5.73 eV, and at 6.40 eV all of them do, a spread of 0.67 eV. The first polarisation lies along b and the last at 35° from a, 90° apart.", "Up to 13 eV, the mean ε₂, smoothed by 0.1 eV, has peaks of 3.7 at 6.9 eV and 4.6 at 8.9 eV."]}, "run_times": {"this_property": ["HSE06 single point with band energies (14 atoms, 3×3×3 k-mesh, bands at 8 k-points): 19 s on 16 vCPUs (Intel Xeon).", "r²SCAN single point with independent-particle optics (14 atoms, 60 k-points, 30-point k-mesh for the optics, 135 bands, k·p interpolation between the k-points): 95 s on 4 vCPUs (Intel Xeon).", "r²SCAN single point with independent-particle optics (14 atoms, 60 k-points, 1 k-point for the optics, 54 empty bands): 36 s on 4 vCPUs (Intel Xeon).", "Together these used 14 vCPU-minutes."]}}